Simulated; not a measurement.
{"property": "binding of a point defect to a dislocation", "host": "Si", "host_structure": "diamond-cubic", "dislocation": "perfect 60° dislocation", "burgers_vector": "1/2⟨110⟩, 3.85 Å long", "line": "⟨110⟩", "glide_plane": "{111}", "form": "glide set, with a 5/7 ring and its core atoms paired along the line (rings as seen along the line)", "defect": "Al in place of Si", "series": ["Substitutes for Si, and its vacancy, at the perfect 60° dislocation (glide set) in Si, by defect", "Al in place of Si at the dislocations of Si, by dislocation", "Substitutional Al at the perfect 60° dislocation (glide set) in diamond-cubic elements, by host"], "definition": "The defect's energy in the perfect crystal less that at its best place found at the core, each over the same cell without it, so that a positive value means attraction. The defect is defined by the atoms added and removed, and may take any shape. The main value has the Fermi level at the middle of each method's own gap, and on each side the charge that HSE06 makes stable there, among those found. The cores' own bands keep their filling.", "cell": "A periodic cell of 576 atoms, 15.4 Å long along the line, has two straight dislocations of opposite sign. Each lies 18 Å from the nearest other, and the cell was strained to cancel its mean stress, except along the line. They were begun undissociated, and the cell is too small for widely split partials. One dislocation takes the defect.", "method": "Plane-wave PAW DFT in our DFT code, at 0 K, with no vibrations or spin–orbit coupling. Every run has a cutoff of 330 eV (the middle of its fade, and below the program's default for many elements) and Gaussian smearing of 0.01 eV. r²SCAN relaxed the structures, at its own lattice. The values in HSE06 and a dielectric-dependent r²SCAN hybrid (8.5% exact exchange, which is 1/ε∞ in r²SCAN) are single points on those. Each supercell's energy follows our DFT code's search for lower electronic states, magnetic ones included. The reference is a perfect supercell of 576 atoms with the same length along the line. Forces are under 0.02 eV/Å, at the k-point (¼, ¼, ¼). Charged cells have Kumagai and Oba's correction, with r²SCAN's static permittivity (a mean of 11.7), and the two cells are aligned by the potential at the atoms farthest from the cores. A charge counts only where our own test finds its carriers bound to the defect, and not spread through the cell or along a core. A carrier that only a hybrid's own relaxation would trap is missed.", "search": "At the core the learned potential PET-MAD made 79 relaxations, from unlike sites and from random leaps. At each charge of the main search another learned potential relaxed 59 starts. DFT relaxed 11 structures: the lowest of those and some sites picked for their strain or bonding, and at other charges its own lowest and some with a bond opened. The perfect crystal was searched likewise, with 3 in DFT.", "known_errors": "This kind of calculation missed its small check against measurements. In Si, r²SCAN binds neutral O 44% and neutral B 90% more strongly than measured, and neutral Au 53% more weakly, though measurements average over sites. A weaker check of sites, mostly against images of nitride alloys, passed with 9 of 10: in eight cases in GaN, AlN and diamond (four from one experiment) r²SCAN puts the solute on the observed side of the core, as its size alone would, and in GaN it picks the dislocation that gathers more Al, but not the one that gathers more Mg. Binding energies in other hosts, and the charge levels, are unchecked. In 15 repeats, a cell with 1.8 times the atoms changed r²SCAN's binding by 0.025 eV (3%) on average, and by up to 0.08 eV (20%) for a charged dopant in GaAs. In 5, a longer line changed it by 0.016 eV (1%) on average. In 29 random cases, two searches from different seeds, one twice as wide and neither with exchanges of atoms, gave main values within 0.05 eV in 25. For a vacancy and an interstitial in SiC they differed by 0.6 and 0.7 eV (19 and 66%). In 6 cases the energy at some charge differed by over 0.1 eV, so the other charges and the levels are less sure. On 67 bindings in 14 semiconductors, r²SCAN in VASP differed by 0.024 eV (2%) on average, and at most by 0.18 eV (43%), for Cu in InP. That leaves out five in which VASP ended in another spin state, and those in which it gave no value. In 58 tests of r²SCAN, PBEsol and RPBE on small cells, these settings gave forces within 0.5% of those at 600 eV with the default cores.", "doubts": ["Some of these results are doubtful; see the notes after them."], "charge": {"at_the_core": -1, "in_the_perfect_crystal": -1}, "binding_energy_eV": {"r²SCAN": 0.8, "HSE06": 0.82, "dielectric-dependent r²SCAN hybrid": 0.82}, "agreement": "All find attraction. They span 0.02 eV, or 2% of their mean size.", "by_charge": {"+1": {"r²SCAN at the core": "leaves holes in a band", "r²SCAN in the perfect crystal": "leaves holes in a band"}, "0": {"r²SCAN at the core": "leaves holes in a band", "r²SCAN in the perfect crystal": "leaves holes in a band"}, "−1": {"r²SCAN at the core": "4 Si at 2.44–2.58 Å, 0.0 μB", "r²SCAN in the perfect crystal": "4 Si at 2.41–2.42 Å, 0.0 μB", "binding_eV": {"r²SCAN": 0.8, "HSE06": 0.82}}}, "charge_levels": {"about": "Transitions between the charges that count, in eV above the perfect crystal's valence edge, so with no shallow, hydrogen-like ones. HSE06 has only the charges that r²SCAN makes stable in or near its gap, at the core or in the crystal. The core's are given only within the window in which the clean core stays neutral, as judged by the clean array's bands and by opening a bond to trap two carriers.", "r²SCAN": {"crystal's_gap": 0.77, "in_the_perfect_crystal": "none found", "window": [0.21, 0.34], "at_the_core": "none found", "binding_eV_with_the_Fermi_level_at_the_window's_ends": [0.8, 0.8]}, "HSE06": {"crystal's_gap": 1.15, "in_the_perfect_crystal": "none found", "window": [0.23, 0.73], "at_the_core": "none found", "binding_eV_with_the_Fermi_level_at_the_window's_ends": [0.82, 0.82]}}, "by_place": {"about": "r²SCAN's binding at each unlike place that it relaxed, with the charge −1 there and in the perfect crystal.", "columns": ["x from the core's middle (Å)", "y", "the clean site's volume (% over the crystal's)", "nearest atoms", "binding (eV)"], "rows": [[-0.5, -3.6, 13.2, "4 Si at 2.44–2.58 Å", 0.8], [-0.5, -3.7, 15.1, "4 Si at 2.44–2.57 Å", 0.78], [1.9, -3.0, 10.2, "4 Si at 2.44–2.57 Å", 0.56], [-0.5, 0.4, 2.6, "4 Si at 2.36–2.53 Å", 0.1], [-9.8, 8.7, 0.2, "4 Si at 2.42 Å", 0.01, "between the dislocations"], [-2.0, 3.5, -9.1, "4 Si at 2.35–2.39 Å", -0.45]]}, "structures_in_r²SCAN": {"about": "Of the main states. Atoms are given in Å from the guest, with z along the line, and at the core y normal to {111}. The crystal's nearest neighbours are 2.36 Å apart. A Löwdin charge depends on its basis, and suits only a comparison of the two places.", "clean_core": {"period_ang": 7.7, "in_7.70_ang_of_line": {"rings_of_3_4_5_or_7_atoms": {"5": 5, "7": 6}, "atoms_without_their_four_usual_neighbours": {}}, "shortest_and_longest_bonds_ang": {"Si–Si": [2.28, 2.54]}, "least_and_greatest_bond_angle_deg": [91, 138]}, "at_the_core": {"ang_from_the_core's_middle": 3.7, "side": "away from the extra half-plane (stretched)", "clean_site's_Voronoi_volume_percent_over_the_crystal's": 13.2, "clean_site's_neighbours": {"Si": 4}, "electron's_potential_energy_at_the_clean_site_over_the_far_atoms'_eV": -0.55, "nearest_atoms": "4 Si at 2.44–2.58 Å", "ang_off_its_site": 0.04, "host_atoms_that_moved_over_0.3_bonds": 0, "Lowdin_charge_e": 0.05, "moment_added_to_the_cell_muB": 0.0, "charge_correction_eV": 0.06, "atoms": ["Al 0.00 0.00 0.00", "Si -1.37 0.68 1.90", "Si -1.38 0.66 -2.00", "Si -0.02 -2.52 0.06", "Si 2.48 0.67 0.24", "Si -0.06 -0.03 3.85", "Si -0.07 -0.03 -3.85", "Si -1.95 2.98 1.65", "Si 3.54 -0.19 -1.69", "Si 1.11 -3.36 -1.84", "Si -3.58 -0.22 1.83", "Si 1.11 -3.37 2.00", "Si -2.26 -3.39 -0.01", "Si -1.90 2.96 -2.18", "Si -3.59 -0.23 -2.06", "Si 3.55 -0.21 2.15"]}, "in_the_perfect_crystal": {"nearest_atoms": "4 Si at 2.41–2.42 Å", "ang_off_its_site": 0.0, "host_atoms_that_moved_over_0.3_bonds": 0, "Lowdin_charge_e": 0.04, "moment_added_to_the_cell_muB": 0.0, "charge_correction_eV": 0.06, "atoms": ["Al 0.00 0.00 0.00", "Si 1.14 -0.81 1.97", "Si 1.14 -0.81 -1.97", "Si -2.28 -0.81 0.00", "Si 0.00 2.42 0.00", "Si 0.01 -0.01 3.86", "Si 0.01 -0.01 -3.86", "Si -2.25 -3.15 0.00", "Si -3.36 -0.01 1.92", "Si 2.22 3.17 0.00", "Si -1.11 3.17 1.92", "Si 1.12 -3.15 1.94", "Si 3.34 -0.01 1.94", "Si 1.12 -3.15 -1.95", "Si -3.36 -0.01 -1.92", "Si 3.34 -0.01 -1.95", "Si -1.11 3.17 -1.92"]}}, "notes_on_the_results": {"doubts": ["In r²SCAN the clean cell would itself take up charge at that Fermi level, so the neutral line isn't the true reference there."]}, "run_times": ["r²SCAN relaxation of the host alone in the dipole's cell, with a search for lower electronic states, in our DFT code (576 atoms): 521 s on 32 vCPUs (Intel Xeon).", "a search of a defect's sites and shapes, with the learned potential PET-MAD, 2 runs (576 atoms): 217 to 287 s each on 16 vCPUs (AMD EPYC).", "r²SCAN relaxation of the defect in the dipole's cell, with a search for lower electronic states, in our DFT code, 11 runs (576 atoms): 26 to 54 s each on one H100.", "relaxations with a learned potential, and not DFT, 6 runs (576 atoms): 3 to 9 s each on one shared H100.", "HSE06 single point of the defect in the dipole's cell, with a search for lower electronic states, in our DFT code (576 atoms): 46 s on one H100.", "HSE06 single point of the host alone in the dipole's cell, with a search for lower electronic states, in our DFT code (576 atoms): 46 s on one H200.", "r²SCAN relaxation of carriers that the clean core traps, in the dipole's cell, with a search for lower electronic states, in our DFT code, 2 runs (576 atoms): 480 to 506 s each on 32 vCPUs (AMD EPYC).", "dielectric-dependent r²SCAN hybrid single point of the defect in the dipole's cell, with a search for lower electronic states, in our DFT code (576 atoms): 60 s on one H100.", "dielectric-dependent r²SCAN hybrid single point of the host alone in the dipole's cell, with a search for lower electronic states, in our DFT code (576 atoms): 60 s on one H200.", "r²SCAN relaxation of the host alone in the perfect supercell, with a search for lower electronic states, in our DFT code (576 atoms): 321 s on 32 vCPUs (AMD EPYC).", "r²SCAN relaxation of the defect in the perfect supercell, with a search for lower electronic states, in our DFT code, 3 runs (576 atoms): 478 to 1,594 s each on 32 vCPUs (AMD EPYC).", "HSE06 single point of the defect in the perfect supercell, with a search for lower electronic states, in our DFT code (576 atoms): 44 s on one H200.", "HSE06 single point of the host alone in the perfect supercell, with a search for lower electronic states, in our DFT code (576 atoms): 47 s on one H100.", "dielectric-dependent r²SCAN hybrid single point of the defect in the perfect supercell, with a search for lower electronic states, in our DFT code (576 atoms): 55 s on one H200.", "dielectric-dependent r²SCAN hybrid single point of the host alone in the perfect supercell, with a search for lower electronic states, in our DFT code (576 atoms): 56 s on one H200."]}